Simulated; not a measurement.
{"formula": "Hf6Zn6O", "space_group": "Fd-3m", "property": "electric field gradients and quadrupole couplings", "method": {"name": "r²SCAN", "program": "dft", "known_error": "In our tests on 74 crystals, 83 quadrupole couplings of various elements lay typically 10% from the measured ones, and within 25% four times in five, though small ones can be far off."}, "notes": ["The gradients are for atoms at rest. Vzz is the tensor's principal value of largest size. A coupling is the size of eQVzz/h, for the isotope's tabulated quadrupole moment Q (Stone, IAEA, INDC(NDS)-0833, 2021). A site's number counts its element's sites in the structure's order.", "Spin–orbit coupling is left out, which can move the gradients at and beside Hf. In our tests it moved some heavy elements' by next to nothing, and Bi's in Bi₂Se₃ by over half."], "caution": "Some of these results are doubtful; see the notes after them.", "values": {"sites": {"Hf": {"Vzz_1e21_V_per_m2": -14.3, "asymmetry": 0.27, "isotope": "177Hf", "quadrupole_coupling_size_MHz": 1166, "highest_NQR_line_MHz": 248}, "Zn1": {"Vzz_1e21_V_per_m2": 4.01, "asymmetry": 0.0, "Vzz_axis": "along ⟨111⟩", "isotope": "67Zn", "quadrupole_coupling_size_MHz": 11.8, "highest_NQR_line_MHz": 3.55}, "Zn2": {"Vzz_1e21_V_per_m2": 1.03, "asymmetry": 0.0, "Vzz_axis": "along ⟨111⟩", "isotope": "67Zn", "quadrupole_coupling_size_MHz": 3.02, "highest_NQR_line_MHz": 0.907}, "O": {"Vzz_1e21_V_per_m2": 0.0}}}, "structure": {"origin_choice": 2, "cell": {"a": 11.871}, "sites": [["Hf", "48f", 0.4311, 0.125, 0.125], ["Zn", "16c", 0, 0, 0], ["Zn", "32e", 0.2071, 0.2071, 0.2071], ["O", "8b", 0.375, 0.375, 0.375]], "relaxed_in": "r²SCAN", "starting_structure": "a guess, made by putting other elements into another crystal's structure, and relaxing or resizing it with learned potentials"}, "ground_state": {"method": "r²SCAN", "program": "dft", "energy_above_hull_meV_per_atom": 0, "magnetic_order": "none"}, "notes_on_the_results": {"notes": ["At Zn2, a coarser mesh of k-points changes the gradient by 7%.", "At Hf, a coarser mesh of k-points may change the gradient by up to a quarter, or by 0.04 × 10²¹ V/m² where it is small."]}, "run_times": {"this_property": ["r²SCAN single point with electric field gradients, 2 runs (26 atoms): 37 s (5×5×5 k-mesh) and 61 s (6×6×6 k-mesh) on 4 vCPUs (AMD EPYC)."]}}